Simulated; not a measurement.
{"formula": "BaGdSi4N7", "space_group": "P6_3mc", "property": "Mössbauer parameters", "of": {"nucleus": "155Gd"}, "method": {"name": "r²SCAN", "program": "dft", "known_error": "In our tests its isomer shifts missed 17 measured ones by 0.02 mm/s on average, of a range of 0.7."}, "notes": ["The parameters are for atoms at rest. Velocities are for the γ ray of 86.5 keV. The coupling is eQVzz, for the ground level's tabulated quadrupole moment Q of +1270 mb (Stone, IAEA, INDC(NDS)-0833, 2021).", "The isomer shift is against a source in SmPd₃, from the density at the nucleus by a straight line that is fitted to the measured shifts of 17 sites. Thirteen of those sites are in closely related silicides, and none is in an oxide. In our tests on three metals, Vzz was 0.4 to 1.6 times the measured one.", "Spin–orbit coupling is left out, which can move the gradients at and beside Gd. In our tests it moved some heavy elements' by next to nothing, and Bi's in Bi₂Se₃ by over half.", "The gradients are those of the magnetic state, whose order, uneven filling of the orbitals or slight distortion can give a site a gradient or an asymmetry that the structure's symmetry forbids.", "The remaining notes are on the crystal's structure and ground state.", "The gap in r²SCAN is typically 20 to 30% too narrow, by our tests.", "r²SCAN can choose the wrong magnetic order, or give one to a crystal that really has none."], "caution": "The crystal's structure or ground state is in some doubt; see the notes after the results.", "structure": {"cell": {"a": 6.088, "c": 9.919}, "sites": [["Ba", "2b", "1/3", "2/3", 0], ["Gd", "2b", "1/3", "2/3", 0.373], ["Si", "2a", 0, 0, 0.452], ["Si", "6c", 0.1743, 0.8257, 0.6828], ["N", "2a", 0, 0, 0.2613], ["N", "6c", 0.1513, 0.8487, 0.5121], ["N", "6c", 0.4864, 0.5136, 0.7339]], "relaxed_in": "r²SCAN", "starting_structure": "a guess, made by putting other elements into another crystal's structure, and relaxing or resizing it with learned potentials"}, "values": {"sites": {"Gd": {"isomer_shift_mm_per_s": 0.36, "quadrupole_coupling_mm_per_s": -1.52, "Vzz_1e21_V_per_m2": -3.46, "asymmetry": 0, "Vzz_axis": "along c"}}}, "ground_state": {"method": "r²SCAN", "program": "dft", "energy_above_hull_meV_per_atom": 10, "magnetic_order": "ferromagnetic", "kind_of_order_is_decided_in_this_method": false}, "notes_on_the_results": {"notes": ["No hyperfine field is given, since in our tests at Eu and Gd its contact part was 3 to 8 times the whole measured field.", "The remaining notes are on the crystal's structure and ground state.", "The magnetic order is undecided, since the lowest states are too close to rank with confidence.", "The gap depends on the order: in r²SCAN and on the same k-points, another state, with opposed spins and no net moment, has a gap that is 0.07 eV wider."]}, "run_times": {"this_property": ["r²SCAN single point with electric field gradients (26 atoms, 144 k-points, spin-polarised): 38 s on 16 vCPUs (Intel Xeon)."]}}